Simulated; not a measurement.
{"formula": "Sc2Fe2C3", "space_group": "C2/m", "property": "electric field gradients and quadrupole couplings", "method": {"name": "r²SCAN", "program": "dft", "known_error": "In our tests on 74 crystals, none a known magnet or with a U, 83 quadrupole couplings lay typically 10% from the measured ones, but small ones can be far off, and in four salts with nearly degenerate d orbitals Fe's Mössbauer splittings were mostly 1.6 to 3 times too large."}, "notes": ["The gradients are for atoms at rest. Vzz is the tensor's principal value of largest size. A coupling is the size of eQVzz/h, for the isotope's tabulated quadrupole moment Q (Stone, IAEA, INDC(NDS)-0833, 2021). A site's number counts its element's sites in the structure's order.", "The gradients are those of the magnetic state, whose order, uneven filling of the orbitals or slight distortion can give a site a gradient or an asymmetry that the structure's symmetry forbids. Where it makes a site's atoms differ, the largest is given. An NQR line leaves out the hyperfine field of that order, which would split it.", "The remaining notes are on the crystal's structure and ground state.", "r²SCAN puts the magnetic metals Cr, Fe and Co too low in energy beside many of their compounds, so one that has been made can seem unstable, most of all where that element is among its competing phases.", "r²SCAN can give a metal moments that are too large, or that the real one lacks, and can choose the wrong order."], "caution": "Some of these results are doubtful; see the notes after them.", "values": {"sites": {"Sc": {"Vzz_1e21_V_per_m2": -3.63, "asymmetry": 0.99, "isotope": "45Sc", "quadrupole_coupling_size_MHz": 19.3, "highest_NQR_line_MHz": 3.69}, "Fe": {"Vzz_1e21_V_per_m2": 3.76, "asymmetry": 0.77}, "C1": {"Vzz_1e21_V_per_m2": 1.33, "asymmetry": 0.66}, "C2": {"Vzz_1e21_V_per_m2": 1.53, "asymmetry": 0.21}}}, "structure": {"cell": {"a": 10.084, "b": 3.248, "c": 5.182, "beta": 107.7}, "sites": [["Sc", "4i", 0.3856, 0, 0.6919], ["Fe", "4i", 0.1516, 0, 0.8759], ["C", "2a", 0, 0, 0], ["C", "4i", 0.2837, 0, 0.2418]], "relaxed_in": "r²SCAN", "starting_structure": "a calculated one from the Alexandria database"}, "ground_state": {"method": "r²SCAN", "program": "dft", "energy_above_hull_meV_per_atom": 106, "magnetic_order": "antiferromagnetic"}, "notes_on_the_results": {"notes": ["At Fe, C1 and C2, a coarser mesh of k-points may change the gradient by up to a quarter, or by 0.04 × 10²¹ V/m² where it is small.", "Where the asymmetry is near 1, Vzz's sign and axis say little.", "The remaining notes are on the crystal's structure and ground state.", "In its magnetic order, a distortion shifts atoms by up to 0.02 Å, which is averaged out in the structure that is given."]}, "run_times": {"this_property": ["r²SCAN single point with electric field gradients, 2 runs (28 atoms, spin-polarised): 25 s (160 k-points) and 2.0 min (320 k-points) on 16 vCPUs."]}}